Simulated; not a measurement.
{"formula": "CuInO2", "space_group": "P6_3/mmc", "property": "point defect", "of": {"defect": "In on Cu's site"}, "method": {"name": "r²SCAN supercell at one k-point, searched from several starting structures in PBEsol, relaxed in VASP, given its energies by single points in our DFT code, corrected for its size, and set against HSE06's band edges", "program": "VASP 6.6.1 for the supercells' structures, with our DFT code for their energies, our DFT code for the band edges and the permittivity, and pydefect 0.10.1 for the correction", "known_error": "This sort of defect wasn't checked systematically, but donors' levels deeper than 0.1 eV were 0.4 eV from measured ones on average, and anion vacancies' 0.6 eV; formation energies were 0.5 eV off for Schottky and Frenkel pairs, nearly all in halides, and a like calculation of neutral oxygen vacancies was 0.8 eV off. All those tests but the oxygen vacancies' had VASP's energies for the supercells, and not our DFT code's. The cells weren't relaxed again in our DFT code, which would usually change the energies only slightly. A capture's relaxation and emission peak are more sensitive to that."}, "notes": ["Charges from +2 to 0 were calculated, in a supercell of 72 atoms whose images lie 9.9 Å apart. There, at one mean-value k-point, away from Γ, VASP relaxed seven defect structures with PBEsol, and then, with r²SCAN, the best at each charge that the defect held. A relaxation stops, often at its first step in the second functional, once it is predicted to gain under 4 meV more in the first or 8 meV in the second, and that gain is counted. One that runs out of steps may have up to 50 meV left. The size correction (after Kumagai and Oba) uses a static permittivity of 6.7 to 9.0 by axis.", "O₂ is taken as no richer than at 1000 K and 1 bar, and all else is at 0 K.", "The remaining notes are on the crystal's structure and ground state.", "r²SCAN binds monovalent Cu in oxides too weakly against divalent Cu and the metal, by about 0.1 eV for each Cu atom in our test against measurement. So it makes Cu₂O unstable against CuO and Cu, though the real one is stable.", "r²SCAN puts Cu's and Ag's filled d levels too high, so such a compound's gap is typically 0.8 to 1.5 eV too narrow, and can close."], "caution": "Some of these results are doubtful; see the notes after them.", "structure": {"cell": {"a": 3.307, "c": 11.545}, "sites": [["Cu", "2c", "1/3", "2/3", 0.25], ["In", "2a", 0, 0, 0], ["O", "4f", "1/3", "2/3", 0.0916]], "relaxed_in": "r²SCAN", "starting_structure": "a calculated one from the Open Quantum Materials Database"}, "values": {"host_band_gap_eV": 1.68, "stable_charges": [2, 1, 0], "further_charges_may_be_stable": true, "transition_levels": [{"charges": "+2/+1", "above_valence_band_eV": 0.57, "below_conduction_band_eV": 1.11}, {"charges": "+1/0", "above_valence_band_eV": 1.18, "below_conduction_band_eV": 0.5}], "formation_energy_with_fermi_level_at_valence_band_top_eV": {"+2": 0.68, "+1": 1.25, "0": 2.43}, "formation_energy_with_fermi_level_in_mid_gap_eV": 2.09, "growth_for_these_energies": {"favours_the_defect": "most", "chemical_potentials_from_elements_at_0_K_eV": {"In": -2.31, "Cu": 0.0}, "in_equilibrium_with": ["the phases into which the crystal would decompose, in its place", "elemental Cu", "solid CuO from the Materials Project", "solid In₂O₃ from the Materials Project"]}, "unpaired_electrons": {"+2": 0, "+1": 1, "0": 0}, "capture_of_a_carrier": {"charge_before": 2, "captures": "electron", "zero_phonon_line_eV": 1.11, "relaxation_energy_eV": 0.26, "mean_phonon_energy_meV": 63, "huang_rhys_factor": null, "classical_barrier_to_nonradiative_capture_eV": null, "emission_peak_if_radiative_eV": 0.85, "emission_width_at_300_K_eV": 0.33}}, "ground_state": {"method": "r²SCAN", "program": "our DFT code", "energy_above_hull_meV_per_atom": 21, "magnetic_order": "none"}, "notes_on_the_results": {"notes": ["Aligned by the mean electrostatic potential, HSE06's valence-band top lies 0.79 eV below r²SCAN's, and its conduction-band bottom 0.20 eV above r²SCAN's, whose gap is 0.69 eV with the supercell's settings. Unless it is said below, a deep level stays put while those edges move, so its depth changes by that edge's shift.", "The formation energies and levels are from single points in our DFT code with r²SCAN, at the same k-point, on the structures that VASP relaxed: the perfect cell's and the defect's at charges of +2, +1 and 0. The elements' energies are our DFT code's too, as the chemical potentials are. The structures, the spins, the orbitals that decide which states count and the relaxation that follows a capture are VASP's. So are r²SCAN's own gap and band edges above.", "At a charge of +2, it has 2 O at 2.04 Å, where Cu had 2 O at 1.83 Å, and lies 1.0 Å off the site. At a charge of +1, with one unpaired electron and 53% of the atoms' spin on two Cu and one In, it has 2 O at 2.10 Å, where Cu had 2 O at 1.83 Å, and lies 1.0 Å off the site. At a charge of 0, it has 2 O at 2.15 Å, where Cu had 2 O at 1.83 Å, and lies 1.0 Å off the site.", "These energies put the crystal 21 meV per atom above its competing phases of other formulas, which is within the functional's error, so it is taken as level with them, which narrows the chemical potentials' range or fixes them.", "At a charge of +2 the defect can capture an electron from the conduction-band bottom, which frees 1.11 eV. The atoms then move, by 1.1 amu^½ Å in mass-weighted distance, and give 0.26 eV to phonons, so the emission peaks at 0.85 eV. Of that relaxation, 0.10 eV is the correction for the cell's size, mostly for the ions' polarisation beyond it. The motion and its forces are only those within the cell. By the forces that set off that motion, the phonons' mean energy is 63 meV. That makes the band 0.30 eV wide at half its height in the cold, and 0.33 eV at 300 K. The classical barrier to capture and the Huang–Rhys factor are too sensitive to the small forces that were left on the initial structure to be given. Any error in HSE06's gap passes into these energies. Stiff modes rule the phonons' mean energy, so a Huang–Rhys factor made from it would be a lower bound. In our tests in GaN, this method's emission peaks were 0.15 to 0.9 eV too low.", "No run was made at a negative charge, since the search stops where PBEsol shows no level of the defect's own for more electrons, so such a state isn't ruled out.", "The level (+2/+1) lies inside r²SCAN's own valence band, and would leave the gap if it moved with that edge to HSE06's. Only the nearest neighbours are listed, so longer bonds may be left out."]}, "run_times": {"this_property": ["Our DFT code, r²SCAN single point (8 atoms, 98 k-points): 5 s on 4 vCPUs (AMD EPYC).", "Our DFT code, HSE06 single point with band energies (8 atoms, 192 k-points, bands at 2 k-points): 37 s on 16 vCPUs (AMD EPYC).", "Our DFT code, r²SCAN single point with band energies (8 atoms, 243 k-points, bands at 4 k-points): 5 s on 4 vCPUs (AMD EPYC).", "Our DFT code, r²SCAN DFPT Γ-point phonons, permittivity and Born charges with their ground state (8 atoms, 300 k-points, further k-points of its own for the field's response): 36 s on 16 vCPUs (AMD EPYC).", "pydefect, finite-size charge corrections, 8 runs: 2 to 3 s each on 4 vCPUs, summing to 17 s.", "Our DFT code, r²SCAN single point, 4 runs (72 atoms, 1 k-point): from 39 s (charged cell) to 64 s (spin-polarised, charged cell) on 4 vCPUs (Intel Xeon), summing to 3.1 min.", "Its runs, timed or not, include those on the perfect crystal, and any on an element, but not those behind its hull of competing phases."]}}